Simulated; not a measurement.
{"formula": "TaSi2", "space_group": "P6_422", "property": "relaxed structure and ground state", "method": {"name": "r²SCAN+D3", "program": "dft", "in_general": "The crystal is relaxed with density functional theory in a plane-wave PAW code, using r²SCAN+D3, with spin. That is r²SCAN, a meta-GGA functional, with the D3(BJ) correction for dispersion forces. DFT starts from a learned potential's guess (PET-MAD or PET-OMat) where that lies near the starting structure, and from the starting structure too where the guess goes far. A few collinear magnetic orders are tried wherever a moment survives, and the relaxation keeps the starting symmetry unless such an order lowers it. All this is at 0 K, for perfectly ordered crystals, without zero-point energy, spin–orbit coupling or a Hubbard U. D3 adds an attraction between pairs of atoms, whose strength goes by their elements and their numbers of neighbours. It is used with Becke–Johnson damping and without its three-body term. D4 has one, but its pair terms differ too, since they depend on charges and have other fitted numbers. In the binding between layers, chains or molecules, that difference outweighed the triples in about half of 38 crystals that we compared. For some elements the pairs' strength can change abruptly with the number of neighbours, which put steps of up to 75 meV per atom in the energies of their measured crystals as we scaled the cells. Such steps turned up with Cr, Mn, Fe, Co, Ni, Ge, Mo, Tc, Ru, Pd, In, Sn, W, Re, Tl and Pb, though seldom with some of them."}, "values": {"volume_Å3_per_atom": 14.19, "density_g_per_cm3": 9.25, "formation_energy_eV_per_atom": -0.521, "band_gap_eV": 0.0, "magnetic_order": "none"}, "structure": {"cell": {"a": 4.752, "c": 6.53}, "sites": [["Ta", "3c", 0.5, 0, 0], ["Si", "6i", 0.1584, 0.3168, 0]], "relaxed_in": "r²SCAN+D3", "starting_structure": "a measured one from the Crystallography Open Database", "before_relaxation": {"space_group": "P6_422", "cell": {"a": 4.784, "c": 6.57}, "sites": [["Ta", "3c", 0.5, 0, 0], ["Si", "6i", 0.159, 0.318, 0]]}}, "measured": ["Measured at an unlisted temperature: a = 4.784 Å and c = 6.570 Å (Materials Research Society Symposia Proceedings 646 N4.3.1, 2001; COD 1532207). The relaxed volume is 1.9% smaller. In the measured cell, the relaxed fractional coordinates put every atom within 0.01 Å of its measured place."], "notes_on_the_results": {"notes": ["Relaxed TaSi₂: space group P6_422, 9 atoms in the primitive cell, 14.19 Å³ per atom, 9.25 g/cm³", "Neighbours: Ta has 10 Si (4 at 2.59, 4 at 2.71 and 2 at 2.81 Å) and 4 Ta at 3.22 Å. Si has 5 Si (2 at 2.54, 1 at 2.61 and 2 at 2.81 Å) and 5 Ta (2 at 2.59, 2 at 2.71 and 1 at 2.81 Å).", "Formation energy: −0.521 eV per atom, from bcc Ta (space group Im-3m) and Si (space group Fd-3m).", "Magnetism: no moments. No lower state came from starting with parallel spins.", "Band gap (r²SCAN+D3): none, so it is a metal. The density of states at the Fermi level, averaged over about 0.1 eV, is 0.31 per eV per atom."]}, "run_times": {"this_calculation": ["r²SCAN+D3 single point, 5 runs (9 atoms): from 5 s (384 k-points, light settings) to 10 s (968 k-points) on 4 vCPUs (AMD EPYC), summing to 38 s.", "r²SCAN+D3 relaxation (9 atoms, 384 k-points, 5 steps): 9 s on 4 vCPUs (AMD EPYC).", "r²SCAN+D3 single point with band energies (9 atoms, 384 k-points, bands at 152 k-points): 15 s on 4 vCPUs (AMD EPYC).", "s-dftd3, D3 dispersion energies at several volumes (9 atoms): 1 s on 4 vCPUs (AMD EPYC).", "Together these used 4.2 vCPU-minutes."]}}